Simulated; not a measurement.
{"formula": "AuSn3As", "space_group": "C2/m", "property": "Mössbauer parameters", "of": {"nucleus": "197Au"}, "method": {"name": "r²SCAN+rVV10", "program": "dft", "known_error": "Those of linear gold(I) were 11 to 38% too small, and those of square-planar gold(III) up to 1.9 mm/s off, most of all where the measured one is near zero."}, "notes": ["Spin–orbit coupling is left out, which can move the gradients at and beside Au and Sn. In our tests it moved some heavy elements' by next to nothing, and Bi's in Bi₂Se₃ by over half.", "The line was fitted to shifts from −1.47 to +2.45 mm/s, so one outside that range may be further off."], "values": {"sites": {"Au": {"isomer_shift_mm_per_s": null, "quadrupole_splitting_mm_per_s": -1.27, "Vzz_1e21_V_per_m2": -11.6, "asymmetry": 0.42, "Vzz_axis": "at 72° to its shortest bond (to Sn)"}}}, "structure": {"cell": {"a": 17.735, "b": 4.035, "c": 8.647, "beta": 116.48}, "sites": [["Au", "4i", 0.135, 0, 0.3323], ["Sn", "4i", 0.0205, 0, 0.6801], ["Sn", "4i", 0.3034, 0, 0.4195], ["Sn", "4i", 0.4088, 0, 0.9005], ["As", "4i", 0.3702, 0, 0.1772]], "relaxed_in": "r²SCAN+rVV10", "starting_structure": "a calculated one from the Alexandria database"}, "ground_state": {"method": "r²SCAN+rVV10", "program": "dft", "energy_above_hull_meV_per_atom": 66, "magnetic_order": "none"}, "notes_on_the_results": {"notes": ["The parameters are for atoms at rest. Velocities are for the γ ray of 77.3 keV. The splitting has the sign of eQVzz, for the ground level's tabulated quadrupole moment Q of +547 mb (Stone, IAEA, INDC(NDS)-0833, 2021).", "At Au the isomer shift comes out as +4.20 mm/s.", "By Löwdin's projections in the DFT code, Au's d orbitals hold 9.54 electrons, and dxy + dx²−y² − (dxz + dyz)/2 − dz² is +0.01, with z along the axis of Vzz. These counts move charge from anions to cations, so they compare only between sites with like neighbours, and to about 0.03 electron. A positive imbalance makes Vzz more positive, but uneven p orbitals, which aren't counted, often outweigh it.", "The isomer shift is against a source in Pt, from the density at the nucleus by a straight line that is fitted to the measured shifts of 12 sites. It misses those by nearly a fifth of their range, so the shift isn't given as a value."]}, "run_times": {"this_property": ["r²SCAN+rVV10 single point with electric field gradients (10 atoms, 1,600 k-points): 58 s on 16 vCPUs (Intel Xeon).", "r²SCAN+rVV10 single point with electric field gradients on a coarser k-mesh as a check (10 atoms, 768 k-points): 60 s on 16 vCPUs (Intel Xeon).", "r²SCAN+rVV10 single point (10 atoms, 384 k-points): 31 s on 16 vCPUs (AMD EPYC).", "Together these used 40 vCPU-minutes."]}}